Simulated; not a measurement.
{"series": "The ions of RuMe(CO)ₙ, in the gas", "what_changes": "the number of CO ligands, n", "about": "These values are gathered from the members' own records, and the series may have further members that aren't given here. A pair of members is compared in the methods that have both. The methods disagree on it if two put it in opposite orders, each by more than any stated margin, and it's otherwise too close to tell if one is within that margin. Signs are counted likewise. A percentage is null where the mean size is within the margin. Agreement between methods doesn't show that they're right.", "quantities": [{"quantity": "the vertical ionisation energy, in eV", "methods_and_checks": ["Single points in PySCF, in a triple-zeta basis with diffuse functions (quadruple zeta for CCSD(T)), on ωB97X-D3(BJ) structures, with a shared spin–orbit shift and, unless the value is vertical, zero-point energy. A member may never have been made. The check that follows covers only the members that are marked as within it. On 24 measured vertical ionisation energies of transition metals' compounds (d⁰ and d¹⁰ halides and oxides, metallocenes and two carbonyls), ωB97M-V is off by a mean of 0.22 eV (2.3%), which passes the limit of 5% that was set beforehand, as do its trends."], "members": [{"member": "RuMe", "ωB97M-V": 7.53, "PBE0-D3(BJ)": 7.5, "r²SCAN-D4": 7.51, "B2GP-PLYP-D3(BJ)": 7.48, "CCSD(T)": 7.46}, {"member": "RuMe(CO)", "ωB97M-V": 7.59, "PBE0-D3(BJ)": 7.6, "r²SCAN-D4": 7.62, "B2GP-PLYP-D3(BJ)": 7.75, "CCSD(T)": 7.66}, {"member": "RuMe(CO)2", "ωB97M-V": 8.64, "PBE0-D3(BJ)": 8.72, "r²SCAN-D4": 8.8, "B2GP-PLYP-D3(BJ)": 8.88, "CCSD(T)": 8.74}], "agreement": {"margin": 0.05, "all methods": {"on_each_member's_sign": {"agree": 3, "disagree": 0}, "on_each_pair's_order": {"agree": 3, "disagree": 0}}, "PBE0-D3(BJ) against ωB97M-V": {"on_each_member's_sign": {"agree": 3, "disagree": 0}, "on_each_pair's_order": {"agree": 3, "disagree": 0}, "mean_difference": 0.02, "mean_absolute_difference_as_percent_of_the_mean_size": 0.5, "mean_absolute_difference_in_changes_between_members_as_percent_of_their_mean_size": 9.9}, "r²SCAN-D4 against ωB97M-V": {"on_each_member's_sign": {"agree": 3, "disagree": 0}, "on_each_pair's_order": {"agree": 3, "disagree": 0}, "mean_difference": 0.0567, "mean_absolute_difference_as_percent_of_the_mean_size": 0.9, "mean_absolute_difference_in_changes_between_members_as_percent_of_their_mean_size": 16.2}, "B2GP-PLYP-D3(BJ) against ωB97M-V": {"on_each_member's_sign": {"agree": 3, "disagree": 0}, "on_each_pair's_order": {"agree": 3, "disagree": 0}, "mean_difference": 0.117, "mean_absolute_difference_as_percent_of_the_mean_size": 1.9, "mean_absolute_difference_in_changes_between_members_as_percent_of_their_mean_size": 26.1}, "CCSD(T) against ωB97M-V": {"on_each_member's_sign": {"agree": 3, "disagree": 0}, "on_each_pair's_order": {"agree": 3, "disagree": 0}, "mean_difference": 0.0333, "mean_absolute_difference_as_percent_of_the_mean_size": 1.0, "mean_absolute_difference_in_changes_between_members_as_percent_of_their_mean_size": 15.3}}}, {"quantity": "the adiabatic ionisation energy, in eV", "methods_and_checks": ["Single points in PySCF, in a triple-zeta basis with diffuse functions (quadruple zeta for CCSD(T)), on ωB97X-D3(BJ) structures, with a shared spin–orbit shift and, unless the value is vertical, zero-point energy. A member may never have been made. Each ion has the lowest form that any start reached. Other isomers weren't searched for, and may lie lower. The check that follows covers only the members that are marked as within it. On 23 measured adiabatic ionisation energies of transition metals' compounds (small oxides, carbonyls, Cp compounds and three monofluorides), ωB97M-V is off by a mean of 0.22 eV (2.9%), which passes the limit of 5% that was set beforehand, as do its trends."], "members": [{"member": "RuMe", "note": "The triplet of RuMe⁺ lies too close to its quintet to be sure of its spin.", "ωB97M-V": 7.51, "PBE0-D3(BJ)": 7.46, "r²SCAN-D4": 7.46, "B2GP-PLYP-D3(BJ)": 7.44, "CCSD(T)": 7.42}, {"member": "RuMe(CO)", "ωB97M-V": 7.4, "PBE0-D3(BJ)": 7.48, "r²SCAN-D4": 7.56, "B2GP-PLYP-D3(BJ)": 7.64, "CCSD(T)": 7.55}, {"member": "RuMe(CO)2", "ωB97M-V": 7.14, "PBE0-D3(BJ)": 7.2, "r²SCAN-D4": 7.21, "B2GP-PLYP-D3(BJ)": 7.16, "CCSD(T)": 7.12}], "agreement": {"margin": 0.05, "all methods": {"on_each_member's_sign": {"agree": 3, "disagree": 0}, "on_each_pair's_order": {"agree": 2, "disagree": 1}}, "PBE0-D3(BJ) against ωB97M-V": {"on_each_member's_sign": {"agree": 3, "disagree": 0}, "on_each_pair's_order": {"agree": 2, "disagree": 0, "too_close_to_tell": 1}, "mean_difference": 0.03, "mean_absolute_difference_as_percent_of_the_mean_size": 0.9, "mean_absolute_difference_in_changes_between_members_as_percent_of_their_mean_size": 35.1}, "r²SCAN-D4 against ωB97M-V": {"on_each_member's_sign": {"agree": 3, "disagree": 0}, "on_each_pair's_order": {"agree": 2, "disagree": 1}, "mean_difference": 0.06, "mean_absolute_difference_as_percent_of_the_mean_size": 1.3, "mean_absolute_difference_in_changes_between_members_as_percent_of_their_mean_size": 56.8}, "B2GP-PLYP-D3(BJ) against ωB97M-V": {"on_each_member's_sign": {"agree": 3, "disagree": 0}, "on_each_pair's_order": {"agree": 2, "disagree": 1}, "mean_difference": 0.0633, "mean_absolute_difference_as_percent_of_the_mean_size": 1.5, "mean_absolute_difference_in_changes_between_members_as_percent_of_their_mean_size": 83.8}, "CCSD(T) against ωB97M-V": {"on_each_member's_sign": {"agree": 3, "disagree": 0}, "on_each_pair's_order": {"agree": 2, "disagree": 1}, "mean_difference": 0.0133, "mean_absolute_difference_as_percent_of_the_mean_size": 1.2, "mean_absolute_difference_in_changes_between_members_as_percent_of_their_mean_size": 64.9}}}, {"quantity": "the adiabatic electron affinity, in eV", "methods_and_checks": ["Single points in PySCF, in a triple-zeta basis with diffuse functions (quadruple zeta for CCSD(T)), on ωB97X-D3(BJ) structures, with a shared spin–orbit shift and, unless the value is vertical, zero-point energy. A member may never have been made. Each ion has the lowest form that any start reached. Other isomers weren't searched for, and may lie lower. The check that follows covers only the members that are marked as within it. On 36 measured adiabatic electron affinities of transition metals' compounds (mostly oxides and carbonyls, with only two halides), ωB97M-V is off by a mean of 0.20 eV (9.8%), which passes the limit of 12% that was set beforehand, as do its trends."], "members": [{"member": "RuMe", "note": "In ωB97M-V, RuMe⁻ is a mixture of spins (⟨S²⟩ is 2.24, against 2.00 for a pure triplet), and no energy is corrected for that.", "ωB97M-V": 0.7, "PBE0-D3(BJ)": 0.64, "r²SCAN-D4": 0.78, "B2GP-PLYP-D3(BJ)": 0.59, "CCSD(T)": 0.83}, {"member": "RuMe(CO)", "note": "The methods disagree on the spin of RuMe(CO)⁻: the singlet is lower in B2GP-PLYP-D3(BJ), by up to 0.23 eV. The relaxed RuMe(CO)⁻ is taken as the triplet in every method. In B2GP-PLYP-D3(BJ) the vertical affinity is above the adiabatic one, by up to 0.15 eV in electronic energy, which a method's own lowest structures and states couldn't give. These are single points on ωB97X-D3(BJ)'s, so at least one of the two values is poor there.", "ωB97M-V": 1.13, "PBE0-D3(BJ)": 1.15, "r²SCAN-D4": 1.15, "B2GP-PLYP-D3(BJ)": 1.22, "CCSD(T)": 1.26}, {"member": "RuMe(CO)2", "note": "ωB97M-V is 0.46 eV from CCSD(T) for this value, so the main value is unsure.", "ωB97M-V": 1.76, "PBE0-D3(BJ)": 1.87, "r²SCAN-D4": 1.98, "B2GP-PLYP-D3(BJ)": 2.41, "CCSD(T)": 2.22}], "agreement": {"margin": 0.05, "all methods": {"on_each_member's_sign": {"agree": 3, "disagree": 0}, "on_each_pair's_order": {"agree": 3, "disagree": 0}}, "PBE0-D3(BJ) against ωB97M-V": {"on_each_member's_sign": {"agree": 3, "disagree": 0}, "on_each_pair's_order": {"agree": 3, "disagree": 0}, "mean_difference": 0.0233, "mean_absolute_difference_as_percent_of_the_mean_size": 5.3, "mean_absolute_difference_in_changes_between_members_as_percent_of_their_mean_size": 16.0}, "r²SCAN-D4 against ωB97M-V": {"on_each_member's_sign": {"agree": 3, "disagree": 0}, "on_each_pair's_order": {"agree": 3, "disagree": 0}, "mean_difference": 0.107, "mean_absolute_difference_as_percent_of_the_mean_size": 8.9, "mean_absolute_difference_in_changes_between_members_as_percent_of_their_mean_size": 18.9}, "B2GP-PLYP-D3(BJ) against ωB97M-V": {"on_each_member's_sign": {"agree": 3, "disagree": 0}, "on_each_pair's_order": {"agree": 3, "disagree": 0}, "mean_difference": 0.21, "mean_absolute_difference_as_percent_of_the_mean_size": 23.7, "mean_absolute_difference_in_changes_between_members_as_percent_of_their_mean_size": 71.7}, "CCSD(T) against ωB97M-V": {"on_each_member's_sign": {"agree": 3, "disagree": 0}, "on_each_pair's_order": {"agree": 3, "disagree": 0}, "mean_difference": 0.24, "mean_absolute_difference_as_percent_of_the_mean_size": 20.1, "mean_absolute_difference_in_changes_between_members_as_percent_of_their_mean_size": 31.1}}}, {"quantity": "the peak of the total cross section for ionisation by electrons, in Å²", "methods_and_checks": ["The binary-encounter-Bethe (BEB) model, on PySCF's Hartree–Fock orbitals with its threshold moved to DFT's ionisation energy, or on G₀W₀'s levels from ωB97X-D3(BJ). Both have core potentials beyond Ne. On 1 measured peak cross section of a transition metal's compound, BEB on Hartree–Fock's levels is off by 0.30 Å² (2.0%), but that is too few to judge."], "members": [{"member": "RuMe", "BEB on Hartree–Fock's levels": 10.1, "BEB on G₀W₀'s levels": 11.7}, {"member": "RuMe(CO)", "BEB on Hartree–Fock's levels": 12.0, "BEB on G₀W₀'s levels": 14.2}, {"member": "RuMe(CO)2", "BEB on Hartree–Fock's levels": 13.5, "BEB on G₀W₀'s levels": 16.0}], "agreement": {"BEB on G₀W₀'s levels against BEB on Hartree–Fock's levels": {"on_each_member's_sign": {"agree": 3, "disagree": 0}, "on_each_pair's_order": {"agree": 3, "disagree": 0}, "mean_difference": 2.1, "mean_absolute_difference_as_percent_of_the_mean_size": 17.7, "mean_absolute_difference_in_changes_between_members_as_percent_of_their_mean_size": 26.5}}}, {"quantity": "the mean static electronic polarisability, in Å³", "methods_and_checks": ["ωB97M-V without its VV10 term, in PySCF, with all electrons in x2c-TZVPPall and diffuse functions. The polarisability is the electronic part alone, from the dipole in small static fields. The check that follows covers only the members that are marked as within it. On 16 measured polarisabilities (of hydrides, halides, three metallocenes and OsO4), ωB97M-V is off by a mean of 0.31 Å³ (3.6%), which passes the limit of 6% that was set beforehand, as do its trends."], "members": [{"member": "RuMe", "ωB97M-V": 9.22}, {"member": "RuMe(CO)", "ωB97M-V": 10.2}, {"member": "RuMe(CO)2", "ωB97M-V": 12.2}]}]}